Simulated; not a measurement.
{"formula": "CH5PO3N2", "space_group": "P-1", "property": "spin–orbit splittings at the band edges", "method": {"name": "r²SCAN with spin–orbit coupling", "program": "dft", "known_error": "In our tests on 11 semiconductors with no atom heavier than tellurium, r²SCAN's split-off energies were typically 5% under the measured ones (in Carrier and Wei, arXiv:cond-mat/0403409), while its gaps are usually too narrow, and its spin splittings have had only one test against measurement (Sakano et al., arXiv:1205.3005)."}, "notes": ["The bands, and so the gap, were made self-consistent with spin–orbit coupling, with no atom moved.", "The crystal has an inversion, which with time reversal keeps every level twofold, so no band's spins are split.", "Coordinates of k are in the reciprocal axes of the conventional cell.", "The remaining notes are on the crystal's structure and ground state.", "In a crystal of molecules, the gap in r²SCAN+rVV10 was typically 35 to 45% narrower than by G₀W₀ in our tests."], "structure": {"cell": {"a": 4.781, "b": 5.879, "c": 7.787, "alpha": 100.25, "beta": 94.44, "gamma": 103.97}, "sites": [["C", "2i", 0.1051, 0.2798, 0.2081], ["H", "2i", 0.1156, 1.0258, 0.7202], ["H", "2i", 0.2129, 0.7642, 0.635], ["H", "2i", 0.2716, 0.0066, 0.0992], ["H", "2i", 0.4248, 0.285, 0.0488], ["H", "2i", 0.4035, 0.3296, 0.6108], ["P", "2i", 0.1637, 0.6073, 0.2503], ["O", "2i", 0.1072, 0.3358, 0.6926], ["O", "2i", 0.2841, 0.6965, 0.0965], ["O", "2i", 0.4012, 0.6854, 0.4191], ["N", "2i", 0.0951, 0.8472, 0.7159], ["N", "2i", 0.2777, 0.1849, 0.1123]], "relaxed_in": "r²SCAN+rVV10", "starting_structure": "a measured one from the Crystallography Open Database"}, "values": {"r²SCAN_gap_without_the_coupling_eV": 4.7, "r²SCAN_gap_with_the_coupling_eV": 4.7, "valence_top_at": "zone-boundary point k = (0.5, 0, 0)", "conduction_bottom_at": "zone-boundary point k = (0.5, 0, 0)", "valence_spin_splitting_meV": 0, "valence_spin_splitting_coefficient_α_eV_Å": 0, "conduction_spin_splitting_meV": 0, "conduction_spin_splitting_coefficient_α_eV_Å": 0}, "ground_state": {"method": "r²SCAN+rVV10", "program": "dft", "energy_above_hull_meV_per_atom": 95, "magnetic_order": "none"}, "notes_on_the_results": {"notes": ["Without the coupling, neither edge is a threefold level that lies clear of the other bands, so no split-off energy is given.", "The remaining notes are on the crystal's structure and ground state.", "Its volume ends 8% smaller than in the measured structure from which it began. The calculation leaves out thermal and zero-point expansion."]}, "run_times": {"this_property": ["r²SCAN single point (24 atoms, 48 k-points): 11 s on 4 vCPUs (AMD EPYC).", "r²SCAN single point (24 atoms, 192 k-points): 13 s on 16 vCPUs (AMD EPYC).", "r²SCAN single point with band energies, 3 runs (24 atoms, 48 k-points): from 5 s (bands at 24 k-points) to 9 s (bands at 184 k-points) on 16 vCPUs (AMD EPYC), summing to 20 s.", "r²SCAN+SOC single point with band energies (24 atoms, 48 k-points, with a search for the band edges over many further k-points): 15 s on 16 vCPUs (AMD EPYC).", "Together these used 14 vCPU-minutes."]}}